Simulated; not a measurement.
{"formula": "ZnP4O11", "space_group": "P-1", "property": "band gap", "method": {"name": "HSE06, without phonons or spin–orbit coupling, but for the values that name the coupling", "program": "dft"}, "notes": ["Coordinates of k are in the reciprocal axes of the conventional cell."], "structure": {"cell": {"a": 9.141, "b": 9.206, "c": 10.617, "alpha": 109.11, "beta": 108.18, "gamma": 90.89}, "sites": [["Zn", "2i", 0.2275, 0.2717, 0.0026], ["Zn", "2i", 0.2551, 0.7827, 0.5209], ["P", "2i", 0.091, 0.4504, 0.2538], ["P", "2i", 0.0957, 0.2282, 0.4102], ["P", "2i", 0.0945, 0.9025, 0.2581], ["P", "2i", 0.2387, 0.5752, 0.8864], ["P", "2i", 0.2626, 0.915, 0.0561], ["P", "2i", 0.4136, 0.1104, 0.7871], ["P", "2i", 0.4332, 0.2482, 0.5728], ["P", "2i", 0.4436, 0.5887, 0.7251], ["O", "2i", 0.032, 0.7577, 0.5341], ["O", "2i", 0.0579, 0.1942, 0.8096], ["O", "2i", 0.0779, 0.0841, 0.2746], ["O", "2i", 0.0801, 0.3387, 0.1131], ["O", "2i", 0.0873, 0.5252, 0.7523], ["O", "2i", 0.1397, 0.3671, 0.371], ["O", "2i", 0.1842, 0.8582, 0.1446], ["O", "2i", 0.1901, 0.6011, 0.322], ["O", "2i", 0.1937, 0.033, 1.0011], ["O", "2i", 0.2028, 0.9101, 0.3968], ["O", "2i", 0.2424, 0.5133, 0.9975], ["O", "2i", 0.25, 0.2272, 0.531], ["O", "2i", 0.2614, 0.7594, 0.9334], ["O", "2i", 0.2904, 0.9825, 0.6898], ["O", "2i", 0.3176, 0.643, 0.6324], ["O", "2i", 0.3703, 0.5262, 0.8222], ["O", "2i", 0.3899, 0.2361, 0.9053], ["O", "2i", 0.4059, 0.3147, 0.1881], ["O", "2i", 0.437, 0.9678, 0.1491], ["O", "2i", 0.4816, 0.4268, 0.6314], ["O", "2i", 0.4866, 0.1936, 0.7021], ["O", "2i", 0.4963, 0.1735, 0.4602]], "relaxed_in": "r²SCAN", "starting_structure": "a calculated one from the Materials Project"}, "values": {"band_gap_eV": 6.9, "gap_type": "direct", "valence_top_at": "Γ", "conduction_bottom_at": "Γ", "least_direct_gap_eV": 6.9, "band_gap_with_spin_orbit_eV": 6.89}, "ground_state": {"method": "r²SCAN", "program": "dft", "energy_above_hull_meV_per_atom": 0, "band_gap_eV": 5.53, "magnetic_order": "none"}, "notes_on_the_results": {"notes": ["The valence bands are as high at the zone-boundary point k = (0.5, 0.5, −0.5), to within 0.01 eV.", "The gap with spin–orbit coupling is HSE06's, less the 0.01 eV that the coupling takes from the gap in r²SCAN on this structure."], "on_the_method": {"known_error": "In our tests on 19 crystals other than halides to which it gave over 6 eV, HSE06 missed the measured gap, mostly an edge of absorption, by 0.65 eV on average, and was usually too narrow."}}, "run_times": {"this_property": ["HSE06 single point with band energies (64 atoms, 8 k-points, bands at 5 k-points): 51 s on 32 vCPUs (AMD EPYC).", "r²SCAN+SOC single point with band energies (64 atoms, 18 k-points, with a search for the band edges over many further k-points): 74 s on 16 vCPUs (AMD EPYC).", "Together these used 47 vCPU-minutes.", "Of these, the runs added for a study of the band edges with spin–orbit coupling (methods run: r²SCAN+SOC) used 20 vCPU-minutes.", "A calculation may also rest on runs that weren't added for it."]}}